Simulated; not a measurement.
{"formula": "In2Bi", "space_group": "Fmmm", "property": "relaxed structure and formation energy", "method": {"name": "r²SCAN+rVV10", "program": "dft"}, "notes": ["A learned potential took the relaxation's first steps, and DFT finished it. No distortion of lower symmetry was looked for, except any that an order of spins or orbitals brings, so the crystal may be unstable against one.", "The values with spin–orbit coupling rest on a further run, with no atom moved. All the others leave it out.", "The hull is built from a list of measured and predicted phases of these elements, in the same method. Most of those were relaxed by a learned potential and then loosely by DFT, which in a few left the potential's cell as it was.", "Without spin–orbit coupling, which lowers free atoms of Tl, Pb, Bi and Po, the cohesive energy is too high.", "The states at the Fermi level are averaged over about 0.1 eV.", "The formation energy is relative to fcc In and rhombohedral Bi."], "caution": "Some of these results are doubtful; see the notes after them.", "values": {"formation_energy_eV_per_atom": 0.049, "energy_above_hull_meV_per_atom": 75, "cohesive_energy_eV_per_atom": 2.56, "band_gap_eV": 0.0, "states_at_fermi_level_per_eV_per_atom": 0.42, "unenhanced_sommerfeld_coefficient_mJ_per_K2_per_mol_of_atoms": 0.99, "density_g_per_cm3": 8.68, "volume_Å3_per_atom": 27.96, "magnetic_order": "none", "formation_energy_with_spin_orbit_eV_per_atom": 0.052, "band_gap_with_spin_orbit_eV": 0.0, "states_at_fermi_level_with_spin_orbit_per_eV_per_atom": 0.44, "dimensions_of_bonding": 3, "is_polar": false, "nearest_neighbours_Å": {"In–In": 3.24, "In–Bi": 3.36}, "neighbours": {"In": "8 In (2 at 3.24, 2 at 3.33 and 4 at 3.52 Å) and 4 Bi (2 at 3.36 and 2 at 3.44 Å) [cuboctahedron]", "Bi": "8 In (4 at 3.36 and 4 at 3.44 Å) and 4 Bi at 3.52 Å [cuboctahedron]"}, "lowest_mixture_of_other_formulas": [{"formula": "InBi", "space_group": "F-43m", "share_of_atoms": 0.667, "formation_energy_eV_per_atom": -0.04, "structure_is_from": "the Materials Project"}, {"formula": "In", "share_of_atoms": 0.333}], "energy_above_that_mixture_meV_per_atom": 75}, "measured": ["Measured on In2Bi (P63/mmc): Sommerfeld coefficient 3.54 mJ/(K² mol of atoms) (at a low temperature, by relaxation calorimetry, on a polycrystal)."], "structure": {"cell": {"a": 4.856, "b": 5.095, "c": 13.56}, "sites": [["In", "8i", 0, 0, 0.3292], ["Bi", "4a", 0, 0, 0]], "relaxed_in": "r²SCAN+rVV10", "before_relaxation": {"source": "a calculated one from the Alexandria database", "space_group": "Fmmm", "cell": {"a": 4.309, "b": 5.266, "c": 15.525}, "sites": [["In", "8i", 0, 0, 0.3303], ["Bi", "4a", 0, 0, 0]]}}, "notes_on_the_results": {"notes": ["The crystal's relaxation moved far from the starting structure.", "Without a learned potential's first steps, DFT ends in a similar structure, which isn't clearly lower.", "Another structure of this formula, one from the Materials Project in space group P6_3/mmc, lies 27 meV per atom below the crystal. That structure has a formation energy of 0.022 eV per atom and 28.4 Å³ per atom, and is listed with 6 atoms in its primitive cell. On its own mesh of k-points, that structure's gap is zero in r²SCAN+rVV10. The Materials Project or the COD lists a sample in that space group.", "The InBi in the mixture lies 13 meV per atom below a measured form, which is in space group P4/nmm (COD 9008957).", "No lower state came from starting with parallel or opposed spins."], "on_the_method": {"known_error": "On compounds with a large volume per atom in our tests, it missed measured formation enthalpies by 0.06 eV per atom and volumes by 1.7% on average. Its competing phases and elements may have used any of our builds. Put on one zero, their energies agreed within 0.13 meV per atom in nine of ten, but about one magnetic run in fifty ended in another state."}}, "run_times": {"relaxation_and_ground_state": ["The learned potential PET-MAD, first guess at the structure, which DFT may not use (3 atoms): 14 s on 4 vCPUs (AMD EPYC).", "r²SCAN+rVV10 single point, 11 runs: from 7 s (3 atoms, 96 k-points, spin-polarised) to 13 s (6 atoms, 200 k-points, spin-polarised, light settings) on 4 vCPUs (Intel Xeon), summing to 1.7 min.", "r²SCAN+rVV10 single point (6 atoms, 288 k-points, spin-polarised, light settings): 4 s on 16 vCPUs (AMD EPYC).", "r²SCAN+rVV10 relaxation, 6 runs (3 atoms): from 8 s (189 k-points, 2 steps) to 23 s (432 k-points, 8 steps) on 4 vCPUs (Intel Xeon), summing to 92 s.", "r²SCAN+rVV10 relaxation, 2 runs (3 atoms, 8 steps): 9 s (2,700 k-points) and 10 s (2,560 k-points) on 16 vCPUs (AMD EPYC).", "r²SCAN+rVV10 single point with band energies (3 atoms, 512 k-points, bands at 408 k-points): 18 s on 4 vCPUs (Intel Xeon).", "r²SCAN+rVV10 single point with density of states (3 atoms, 1,728 k-points): 23 s on 4 vCPUs (Intel Xeon).", "r²SCAN+rVV10+SOC single point with density of states (3 atoms, 1,728 k-points): 21 s on 16 vCPUs (Intel Xeon).", "Together these used 28 vCPU-minutes."]}}